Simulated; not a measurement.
{"formula": "MgP4", "space_group": "P2_1/c", "property": "Seebeck coefficient against doping and temperature", "of": {"carriers": "holes"}, "method": {"name": "Boltzmann equation at a constant relaxation time, on HSE06's bands with spin–orbit coupling, as our own script fitted them to its levels and r²SCAN's", "program": "The DFT code and BoltzTraP2 26.3.1", "known_error": "In our tests on 16 doped crystals with gaps under 1 eV in r²SCAN, it missed 66 measured coefficients by 20 μV/K in the median, and nine in ten by under 70."}, "notes": ["Each mass is that of one parabolic band with as many holes and the same conductivity or Seebeck coefficient.", "The values without an axis are for grains of all orientations side by side. In so low a symmetry the axes are the conductivity's principal ones, which are found anew at each doping and temperature.", "While one sign of carrier conducts, the coefficient depends on how the relaxation time changes with energy, and not on its length. The second set of values has scattering in proportion to the density of states, which in doped crystals missed measurements by more, nearly always falling short, and sometimes had the wrong sign.", "The highest power factor is sought among the dopings of 10¹⁷ to 10²¹ per cm³ that give the coefficient the carriers' own sign, and leave the Fermi level within 0.5 eV of the gap.", "Doping only moves the Fermi level in the static crystal's bands, which is crude at 10²¹ per cm³. Phonon drag and polarons are left out, and whether the crystal can be so doped or so heated isn't calculated."], "structure": {"cell": {"a": 5.176, "b": 5.104, "c": 7.56, "beta": 98.76}, "sites": [["Mg", "2a", 0, 0, 0], ["P", "4e", 0.2536, 0.206, 0.7536], ["P", "4e", 0.3975, 0.6086, 0.0994]], "relaxed_in": "r²SCAN", "starting_structure": "a measured one from the Crystallography Open Database"}, "values": {"net_doping_per_cm3": [1e+18, 1e+19, 1e+20, 1e+21], "seebeck_coefficient_microvolt_per_K": {"300 K": [441, 258, 151, 54], "600 K": [617, 422, 247, 95], "900 K": [683, 492, 301, 125]}, "seebeck_coefficient_with_scattering_by_density_of_states_microvolt_per_K": {"300 K": [349, 162, 23, 41], "600 K": [476, 281, 116, 67], "900 K": [558, 370, 190, 86]}, "seebeck_coefficient_by_axis_microvolt_per_K": {"best conducting": {"300 K": [446, 261, 145, 49], "600 K": [610, 415, 238, 90], "900 K": [679, 484, 292, 119]}, "second": {"300 K": [424, 242, 151, 65], "600 K": [620, 426, 256, 107], "900 K": [696, 504, 313, 136]}, "third": {"300 K": [452, 271, 170, 54], "600 K": [636, 441, 261, 95], "900 K": [679, 502, 309, 125]}}, "conductivity_over_relaxation_time_1e18_per_ohm_m_s": {"300 K": [0.057, 0.55, 4.8, 39], "600 K": [0.047, 0.46, 4.4, 38], "900 K": [0.042, 0.41, 4.0, 36]}, "conductivity_over_relaxation_time_by_axis_1e18_per_ohm_m_s": {"best conducting": {"300 K": [0.099, 0.98, 8.7, 63], "600 K": [0.08, 0.8, 7.5, 60], "900 K": [0.069, 0.69, 6.7, 57]}, "second": {"300 K": [0.044, 0.42, 3.2, 30], "600 K": [0.034, 0.33, 3.1, 30], "900 K": [0.031, 0.31, 3.0, 29]}, "third": {"300 K": [0.027, 0.26, 2.5, 24], "600 K": [0.026, 0.26, 2.5, 23], "900 K": [0.025, 0.24, 2.4, 22]}}, "undoped_seebeck_coefficient_microvolt_per_K": {"600 K": -55, "900 K": -50}, "undoped_seebeck_coefficient_with_scattering_by_density_of_states_microvolt_per_K": {"600 K": -43, "900 K": -216}, "undoped_seebeck_coefficient_by_axis_microvolt_per_K": {"best conducting": {"600 K": -518, "900 K": -386}, "second": {"600 K": 396, "900 K": 333}, "third": {"600 K": 107, "900 K": 67}}, "undoped_conductivity_over_relaxation_time_1e18_per_ohm_m_s": {"600 K": 5.1e-05, "900 K": 0.0051}, "undoped_conductivity_over_relaxation_time_by_axis_1e18_per_ohm_m_s": {"best conducting": {"600 K": 6.5e-05, "900 K": 0.0069}, "second": {"600 K": 5.5e-05, "900 K": 0.005}, "third": {"600 K": 3.2e-05, "900 K": 0.0033}}, "undoped_carriers_of_each_sign_per_cm3": {"600 K": 510000000000000.0, "900 K": 5.5e+16}, "fermi_level_below_the_valence_band_top_eV": {"300 K": [-0.06, 0.01, 0.1, 0.26], "600 K": [-0.2, -0.08, 0.05, 0.25], "900 K": [-0.38, -0.2, -0.02, 0.23]}, "conductivity_mass_in_electron_masses": {"300 K": [0.5, 0.51, 0.58, 0.72], "600 K": [0.61, 0.61, 0.64, 0.74], "900 K": [0.68, 0.68, 0.7, 0.78]}, "seebeck_mass_in_electron_masses": {"300 K": [0.67, 0.73, 1.3, 1.8], "600 K": [1.3, 1.3, 1.5, 1.7], "900 K": [1.5, 1.5, 1.6, 1.6]}, "highest_power_factor_over_relaxation_time_1e10_W_per_m_K2_s": {"300 K": 16, "600 K": 40, "900 K": 60}, "doping_at_that_power_factor_per_cm3": {"300 K": 3e+20, "600 K": 5e+20, "900 K": 6e+20}, "seebeck_coefficient_at_that_power_factor_microvolt_per_K": {"300 K": 106, "600 K": 140, "900 K": 159}, "gap_of_these_bands_eV": 1.2}, "ground_state": {"method": "r²SCAN", "program": "dft", "energy_above_hull_meV_per_atom": 0, "magnetic_order": "none"}, "notes_on_the_results": {"notes": ["The bands are r²SCAN's, corrected by a fit to HSE06's own levels at 63 k-points. Near the edges the fit misses a point that is left out of it by about 2 meV, on average.", "The bands have a gap of 1.20 eV, against a gap of 0.77 eV in r²SCAN with spin–orbit coupling.", "Within 0.3 eV of their top, the valence bands have maxima at Γ (one valley) and at a point near k = (0.25, 0.26, 0.12) (4 valleys, 0.12 eV lower). Here k is in the reciprocal axes of the conventional cell. Valleys with a barrier of under 15 meV between them count as one. Where two bands cross, the interpolation can make the crossing look like a valley.", "The sums count the calculated bands' states within 1.2 eV of the band edges, with BoltzTraP2's limit on the Fermi function's argument (fd._FD_XMAX) set to 60. For the second set, our script finds the mean squared velocity at each energy in bins of 0.005 meV, on up to eight randomly shifted k-meshes.", "BoltzTraP2 interpolated the bands from 479 k-points that symmetry leaves distinct, and misses further points near the edges by about 1 meV. As a check, the sums were repeated with those further points in the interpolation, with other random shifts. That changes the given tables of Seebeck coefficients and conductivities by 2% or less, with a coefficient's size taken as at least 86 μV/K and at most 500.", "The undoped values hang on the gap, and the coefficient above all on the assumption that electrons and holes have the same relaxation time. At 600 and 900 K they hold only for a perfect crystal, since a real one's defects can outnumber so few carriers. At 300 K so few carriers cross the gap that they aren't given.", "The remaining notes are on the crystal's structure and ground state.", "At its size, the gap in r²SCAN is typically 20 to 40% too narrow, by our tests, and can be under half the real one."]}, "run_times": {"this_property": ["r²SCAN+SOC single point with band energies, 6 runs (10 atoms, 90 k-points): from 10 s (bands at 16 k-points) to 27 s (bands at 200 k-points) on 16 vCPUs (AMD EPYC), summing to 1.7 min.", "Gaussian-process model of a hybrid's correction to the bands, 3 runs: 1 to 2 s each on 4 vCPUs (AMD EPYC), summing to 5 s.", "HSE06+SOC single point with band energies, 2 runs (10 atoms, 32 k-points, light settings): 73 s (bands at 20 k-points) and 2.3 min (bands at 27 k-points) on 16 vCPUs (AMD EPYC).", "BoltzTraP2, band interpolation and Boltzmann transport, 2 runs (10 atoms, 8 bands): 10 s (515 irreducible k-points) and 12 s (479 irreducible k-points) on 4 vCPUs (AMD EPYC).", "BoltzTraP2, band interpolation and search for valleys (10 atoms, 8 bands, 479 irreducible k-points): 4 s on 4 vCPUs (AMD EPYC).", "Together these used 86 vCPU-minutes."]}}